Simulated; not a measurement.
{"formula": "Y3Au4Al2", "space_group": "Amm2", "property": "electric field gradients and quadrupole couplings", "method": {"name": "r²SCAN", "program": "dft", "known_error": "These runs use's own PAW data, which differ from the ground state's."}, "notes": ["The gradients are for atoms at rest. Vzz is the tensor's principal value of largest size. A coupling is the size of eQVzz/h, for the isotope's tabulated quadrupole moment Q (Stone, IAEA, INDC(NDS)-0833, 2021). A site's number counts its element's sites in the structure's order.", "Spin–orbit coupling is left out, which can move the gradients at and beside Au. In our tests it moved some heavy elements' by next to nothing, and Bi's in Bi₂Se₃ by over half."], "caution": "Some of these results are doubtful; see the notes after them.", "structure": {"cell": {"a": 3.933, "b": 12.636, "c": 7.598}, "sites": [["Y", "2a", 0, 0, 0], ["Y", "4d", 0, 0.1923, 0.3663], ["Au", "2a", 0, 0, 0.6083], ["Au", "2b", 0.5, 0, 0.315], ["Au", "4e", 0.5, 0.178, 0.0609], ["Al", "4e", 0.5, 0.1235, 0.7059]], "relaxed_in": "r²SCAN", "starting_structure": "a calculated one, made by putting other elements into a structure from the Materials Project or the Crystallography Open Database and relaxing it with the learned potential PET-OMat"}, "values": {"sites": {"Y1": {"Vzz_1e21_V_per_m2": 0.79, "asymmetry": 0.34}, "Y2": {"Vzz_1e21_V_per_m2": 2.68, "asymmetry": 0.22}, "Au1": {"Vzz_1e21_V_per_m2": -8.52, "asymmetry": 0.45, "Vzz_axis": "along b", "isotope": "197Au", "quadrupole_coupling_size_MHz": 113, "highest_NQR_line_MHz": 58.2}, "Au2": {"Vzz_1e21_V_per_m2": 8.49, "asymmetry": 0.4, "Vzz_axis": "along a", "isotope": "197Au", "quadrupole_coupling_size_MHz": 112, "highest_NQR_line_MHz": 57.7}, "Au3": {"Vzz_1e21_V_per_m2": 22.9, "asymmetry": 0.53, "Vzz_axis": "along a", "isotope": "197Au", "quadrupole_coupling_size_MHz": 303, "highest_NQR_line_MHz": 159}, "Al": {"Vzz_1e21_V_per_m2": -0.57, "asymmetry": 0.72, "isotope": "27Al", "quadrupole_coupling_size_MHz": 2.02, "highest_NQR_line_MHz": 0.56}}}, "ground_state": {"method": "r²SCAN", "program": "dft", "energy_above_hull_meV_per_atom": 17, "magnetic_order": "none"}, "notes_on_the_results": {"notes": ["At Au1, a coarser mesh of k-points changes the gradient by 5%.", "By Löwdin's projections in the DFT code, Au1's d orbitals hold 9.55 electrons, and dxy + dx²−y² − (dxz + dyz)/2 − dz² is +0.02, with z along the axis of Vzz; Au2's d orbitals hold 9.62 electrons, and dxy + dx²−y² − (dxz + dyz)/2 − dz² is 0.00, with z along the axis of Vzz; Au3's d orbitals hold 9.55 electrons, and dxy + dx²−y² − (dxz + dyz)/2 − dz² is 0.00, with z along the axis of Vzz. These counts move charge from anions to cations, so they compare only between sites with like neighbours, and to about 0.03 electron. A positive imbalance makes Vzz more positive, but uneven p orbitals, which aren't counted, often outweigh it.", "The gradient at Au1, Au2 and Au3 is less sure than the known error says. Those of linear gold(I) were 11 to 38% too small, and those of square-planar gold(III) up to 1.9 mm/s off, most of all where the measured one is near zero.", "At Y1, Y2 and Al, a coarser mesh of k-points may change the gradient by up to a quarter, or by 0.04 × 10²¹ V/m² where it is small.", "The remaining notes are on the crystal's structure and ground state.", "Another structure of this formula, one from Alexandria in space group C2/m, lies 6 meV per atom below the crystal."]}, "run_times": {"this_property": ["r²SCAN single point with electric field gradients (9 atoms, 2,112 k-points): 3.2 min on 4 vCPUs (Intel Xeon).", "r²SCAN single point with electric field gradients on a coarser k-mesh as a check (9 atoms, 960 k-points): 2.6 min on 4 vCPUs (Intel Xeon).", "r²SCAN single point (9 atoms, 448 k-points): 44 s on 4 vCPUs (AMD EPYC).", "Together these used 26 vCPU-minutes."]}}